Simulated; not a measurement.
{"formula": "Sr2Pd2Ge", "space_group": "C2/c", "property": "band gap", "method": {"name": "HSE06, without phonons or spin–orbit coupling", "program": "dft", "known_error": "In our tests HSE06 closed several narrow gaps, of up to 0.3 eV, and an optical one of 0.75 eV. A zero can also be false where the real crystal has a lower symmetry."}, "caution": "The crystal's structure or ground state is in some doubt; see the notes after the results.", "values": {"band_gap_eV": 0.0}, "structure": {"cell": {"a": 9.998, "b": 5.892, "c": 8.265, "beta": 102.19}, "sites": [["Sr", "8f", 0.152, 0.1302, 0.1517], ["Pd", "8f", 0.123, 0.3724, 0.5014], ["Ge", "4e", 0, 0.613, 0.25]], "relaxed_in": "r²SCAN", "starting_structure": "a calculated one from the Alexandria database"}, "ground_state": {"method": "r²SCAN", "program": "dft", "energy_above_hull_meV_per_atom": 45, "band_gap_eV": 0.0, "magnetic_order": "none"}, "notes_on_the_results": {"notes": ["The remaining notes are on the crystal's structure and ground state.", "The crystal lies 45 meV per atom above another structure of this formula, one built by analogy with a form of Ca₂Pd₂Ge, in space group Fdd2."]}, "run_times": {"this_property": ["HSE06 single point with band energies (10 atoms, 75 k-points, bands at 15 k-points): 37 s on 16 vCPUs (AMD EPYC)."]}}